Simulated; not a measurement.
{"formula": "Mg2PtGa2", "space_group": "C2/m", "property": "electric field gradients and quadrupole couplings", "method": {"name": "r²SCAN", "program": "dft", "known_error": "These runs use's own PAW data, which differ from the ground state's."}, "notes": ["The gradients are for atoms at rest. Vzz is the tensor's principal value of largest size. A coupling is the size of eQVzz/h, for the isotope's tabulated quadrupole moment Q (Stone, IAEA, INDC(NDS)-0833, 2021). A site's number counts its element's sites in the structure's order.", "Spin–orbit coupling is left out, which can move the gradients at and beside Pt. In our tests it moved some heavy elements' by next to nothing, and Bi's in Bi₂Se₃ by over half.", "We haven't compared a gradient at Pt with measurement, so the known error doesn't cover it."], "caution": "Some of these results are doubtful; see the notes after them.", "values": {"sites": {"Mg1": {"Vzz_1e21_V_per_m2": -1.9, "asymmetry": 0.97, "isotope": "25Mg", "quadrupole_coupling_size_MHz": 9.14, "highest_NQR_line_MHz": 2.43}, "Mg2": {"Vzz_1e21_V_per_m2": -0.42, "asymmetry": 0.26, "isotope": "25Mg", "quadrupole_coupling_size_MHz": 2.04, "highest_NQR_line_MHz": 0.603}, "Pt": {"Vzz_1e21_V_per_m2": -11.1, "asymmetry": 0.69, "Vzz_axis": "at 59° to its shortest bond (to Ga)"}, "Ga1": {"Vzz_1e21_V_per_m2": -4.59, "asymmetry": 0.99, "isotope": "69Ga", "quadrupole_coupling_size_MHz": 19.0, "highest_NQR_line_MHz": 10.9}, "Ga2": {"Vzz_1e21_V_per_m2": 6.96, "asymmetry": 0.49, "isotope": "69Ga", "quadrupole_coupling_size_MHz": 28.8, "highest_NQR_line_MHz": 15.0}}}, "structure": {"cell": {"a": 9.684, "b": 4.047, "c": 10.249, "beta": 114.38}, "sites": [["Mg", "4i", 0.008, 0, 0.182], ["Mg", "4i", 0.1887, 0, 0.6206], ["Pt", "4i", 0.2917, 0, 0.1762], ["Ga", "4i", 0.35, 0, 0.9514], ["Ga", "4i", 0.4625, 0, 0.6036]], "relaxed_in": "r²SCAN", "starting_structure": "a calculated one from the Alexandria database"}, "ground_state": {"method": "r²SCAN", "program": "dft", "energy_above_hull_meV_per_atom": 51, "magnetic_order": "none"}, "notes_on_the_results": {"notes": ["By Löwdin's projections in the DFT code, Pt's d orbitals hold 9.20 electrons, and dxy + dx²−y² − (dxz + dyz)/2 − dz² is +0.03, with z along the axis of Vzz. These counts move charge from anions to cations, so they compare only between sites with like neighbours, and to about 0.03 electron. A positive imbalance makes Vzz more positive, but uneven p orbitals, which aren't counted, often outweigh it.", "The gradient at Pt is what is left of large parts that cancel.", "At Mg1, Mg2, Ga1 and Ga2, a coarser mesh of k-points may change the gradient by up to a quarter, or by 0.04 × 10²¹ V/m² where it is small.", "Where the asymmetry is near 1, Vzz's sign and axis say little."]}, "run_times": {"this_property": ["r²SCAN single point with electric field gradients (10 atoms, 2,304 k-points): 26 s on 16 vCPUs (Intel Xeon).", "r²SCAN single point with electric field gradients on a coarser k-mesh as a check (10 atoms, 1,024 k-points): 1.8 min on 4 vCPUs (Intel Xeon).", "r²SCAN single point (10 atoms, 540 k-points): 17 s on 16 vCPUs (AMD EPYC).", "Together these used 19 vCPU-minutes."]}}